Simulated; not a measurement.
{"formula": "GdMnGe", "space_group": "Pnma", "property": "optical response and colour of a metal", "method": {"name": "r²SCAN", "program": "dft", "known_error": "In our tests on 21 metals, its reflectance near 633 nm missed the measured one by 4 percentage points in the median, but by 19 to 28 in copper, TiN and AuAl₂, and in an earlier test by 38 in VN."}, "notes": ["The spectrum is that of independent particles, without local fields or spin–orbit coupling. The free electrons' damping isn't calculated, but taken as 0.1 eV. The transitions between bands are smeared by 0.1 eV, and their lifetimes, which would smooth peaks and dips, are left out.", "A reflectance is a flat surface's at normal incidence, and the colour is that of its mirror reflection in daylight. They and ε are means over polarisations. The film is free-standing and has that mean ε, and the sunlight is AM1.5G. The sphere is far smaller than the wavelength, and a value for a range is a mean over photon energy.", "The lowest plasmon is taken as the first energy at which ε₁ rises through zero with an ε₂ under 2, or under 5 if that zero is sharp. The strongest peak of energy loss can lie far higher. Over 8 eV ε₁ often grazes zero, so the plasmon can be many eV wide, and another zero could have counted. Its energy hasn't been tested against measurement.", "The remaining notes are on the crystal's structure and ground state.", "A real form can lie above another if it is made at high pressure or temperature. DFT can also misrank two forms, as r²SCAN puts rutile above anatase, and hcp Co above bcc.", "A non-collinear magnetic order, of which none was calculated, may be lower.", "r²SCAN can give a metal moments that are too large, or that the real one lacks, and can choose the wrong order.", "r²SCAN's large moments on Mn made several metals' volumes over 5% too large in our tests."], "caution": "Some of these results are doubtful; see the notes after them.", "values": {"unscreened_plasma_energy_of_free_electrons_eV": 0.97, "least_unscreened_plasma_energy_over_polarisations_eV": 0.5, "polarisation_of_plasmon_and_onset": "along b", "lowest_plasmon_eV": 15.03, "interband_onset_eV": null, "reflectance_percent": {"450 nm": 45, "550 nm": 48, "633 nm": 48, "650 nm": 47}, "permittivity_at_633_nm": {"ε1": 8.3, "ε2": 19}, "interband_ε2": {"0.5 eV": 35, "0.75 eV": 34, "1 eV": 24, "1.25 eV": 23, "1.5 eV": 18, "2 eV": 19, "3 eV": 12, "5 eV": 9.6}, "colour_CIELAB": {"L*": 75, "a*": 0, "b*": 3, "C*": 3}, "sunlight_absorbed_by_an_opaque_piece_percent": 51, "daylight_through_a_10_nm_film_percent": 26, "width_of_hyperbolic_range_eV": 0.0, "absorption_of_a_small_sphere_in_water_um2_per_um3": {"400 to 700 nm": 14, "700 to 1350 nm": 5.0}, "mean_interband_ε2_from_800_to_2500_nm": 26}, "structure": {"cell": {"a": 7.196, "b": 4.183, "c": 8.15}, "sites": [["Gd", "4c", 0.0194, 0.25, 0.1746], ["Mn", "4c", 0.1403, 0.25, 0.5586], ["Ge", "4c", 0.2794, 0.25, 0.8806]], "relaxed_in": "r²SCAN", "starting_structure": "a measured one from the Crystallography Open Database"}, "ground_state": {"method": "r²SCAN", "program": "dft", "energy_above_hull_meV_per_atom": 10, "magnetic_order": "antiferromagnetic"}, "notes_on_the_results": {"notes": ["The free electrons' plasma energy is 0.97 eV (0.5 along a, 1.2 along b and 1.0 along c). The plasmon is given for light polarised along b, where the crystal conducts best. That polarisation's ε₁ first rises through zero at 0.13 eV, but with an ε₂ of 48 that is too damped to count as a plasmon. The lowest zero that is sharp, or has little loss, is the plasmon at 15.03 eV.", "Up to 8 eV, the mean ε₂ of the transitions between bands has a local peak of 36 at 0.5 eV. For light polarised along b, the ε₂ of the transitions between bands is already over 1 at 0.3 eV, the lowest energy that is looked at, so no onset is given. A clear window, in which it stays under 1 just above the plasmon, is looked for only where the plasmon lies under 5 eV.", "At 633 nm, depending on the polarisation, it reflects 51% along a, 44% along b and 50% along c, a contrast of 7 points.", "The absorption of a small sphere of it in water has no strong, clear peak between 0.5 and 5 eV, but rises to 49 μm² per μm³ by 5 eV. The sphere's plasmon needs ε₁ near −3.5 and a small ε₂.", "From 4.63 eV to 5.17 eV, ε₁ is negative for one polarisation and positive for another, and that is the widest of several such stretches. But to count as hyperbolic it has to be larger in size than ε₂ in both, and no such range is 0.05 eV wide. Within that stretch it comes nearest at 4.98 eV, where ε is 0.85 + 10i along a, 0.46 + 10i along b and −0.69 + 8.6i along c.", "These are the figures of the magnetic order that is given, and can change much with that order. The plasma energy and colour can be far off if the moments are false. Its magnetic order, with its orbitals, has less symmetry than the structure, and so adds to any difference between polarisations. Domains, or warmth, would average that part out. r²SCAN misplaces the f levels of Gd, so the transitions from or to them are unreliable.", "The remaining notes are on the crystal's structure and ground state.", "The crystal lies 10 meV per atom above another structure of this formula, one built by analogy with a form of GdMnSi, in space group P4/nmm.", "In its magnetic order, a distortion shifts atoms by up to 0.01 Å, which is averaged out in the structure that is given."]}, "run_times": {"this_property": ["r²SCAN single point with independent-particle optics (24 atoms, 180 k-points, 90-point k-mesh for the optics, 466 bands, k·p interpolation between the k-points, spin-polarised): 8.1 min on 16 vCPUs (AMD EPYC)."]}}